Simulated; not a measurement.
{"formula": "Hf4NiP", "space_group": "P4/mcc", "property": "optical response and colour of a metal", "method": {"name": "r²SCAN", "program": "dft", "known_error": "In our tests on 21 metals, its reflectance near 633 nm missed the measured one by 4 percentage points in the median, but by 19 to 28 in copper, TiN and AuAl₂, and in an earlier test by 38 in VN."}, "notes": ["The spectrum is that of independent particles, without local fields or spin–orbit coupling. The free electrons' damping isn't calculated, but taken as 0.1 eV. The transitions between bands are smeared by 0.1 eV, and their lifetimes, which would smooth peaks and dips, are left out.", "A reflectance is a flat surface's at normal incidence, and the colour is that of its mirror reflection in daylight. They and ε are means over polarisations. The film is free-standing and has that mean ε, and the sunlight is AM1.5G. The sphere is far smaller than the wavelength, and a value for a range is a mean over photon energy.", "The lowest plasmon is taken as the first energy at which ε₁ rises through zero with an ε₂ under 2, or under 5 if that zero is sharp. The strongest peak of energy loss can lie far higher. Over 8 eV ε₁ often grazes zero, so the plasmon can be many eV wide, and another zero could have counted. Its energy hasn't been tested against measurement."], "values": {"unscreened_plasma_energy_of_free_electrons_eV": 3.0, "least_unscreened_plasma_energy_over_polarisations_eV": 2.59, "polarisation_of_plasmon_and_onset": "along c", "lowest_plasmon_eV": 19.16, "interband_onset_eV": null, "reflectance_percent": {"450 nm": 51, "550 nm": 52, "633 nm": 54, "650 nm": 54}, "permittivity_at_633_nm": {"ε1": -0.22, "ε2": 20}, "interband_ε2": {"0.5 eV": 84, "0.75 eV": 55, "1 eV": 48, "1.25 eV": 31, "1.5 eV": 22, "2 eV": 20, "3 eV": 13, "5 eV": 9.2}, "plasmonic_quality_−ε1/ε2_at_633_nm": 0.01, "colour_CIELAB": {"L*": 77, "a*": 2, "b*": 1, "C*": 2}, "sunlight_absorbed_by_an_opaque_piece_percent": 41, "daylight_through_a_10_nm_film_percent": 25, "width_of_hyperbolic_range_eV": 0.0, "absorption_of_a_small_sphere_in_water_um2_per_um3": {"400 to 700 nm": 15, "700 to 1350 nm": 5.3}, "mean_interband_ε2_from_800_to_2500_nm": 45}, "structure": {"cell": {"a": 6.378, "c": 5.25}, "sites": [["Hf", "8m", 0.1575, 0.3366, 0], ["Ni", "2a", 0, 0, 0.25], ["P", "2c", 0.5, 0.5, 0.25]], "relaxed_in": "r²SCAN", "starting_structure": "a calculated one from the Materials Project"}, "ground_state": {"method": "r²SCAN", "program": "dft", "energy_above_hull_meV_per_atom": 64, "magnetic_order": "none"}, "notes_on_the_results": {"notes": ["The free electrons' plasma energy is 3.00 eV (2.6 across c and 3.7 along c). The plasmon is given for light polarised along c, where the crystal conducts best. That polarisation's ε₁ first rises through zero at 3.51 eV, but with an ε₂ of 11 that is too damped to count as a plasmon. The lowest zero that is sharp, or has little loss, is the plasmon at 19.16 eV.", "For light polarised along c, the ε₂ of the transitions between bands is already over 1 at 0.3 eV, the lowest energy that is looked at, so no onset is given. A clear window, in which it stays under 1 just above the plasmon, is looked for only where the plasmon lies under 5 eV.", "At 633 nm, by axis, ε is 2.2 + 19i across c and −5.0 + 22i along c. Depending on the polarisation, it reflects 51% across c and 60% along c, a contrast of 9 points.", "The absorption of a small sphere of it in water has no strong, clear peak between 0.5 and 5 eV, but rises to 53 μm² per μm³ by 5 eV. The sphere's plasmon needs ε₁ near −3.5 and a small ε₂.", "From 1.58 eV to 2.63 eV, ε₁ is negative for one polarisation and positive for another, and that is the widest of several such stretches. But to count as hyperbolic it has to be larger in size than ε₂ in both, and no such range is 0.05 eV wide. Within that stretch it comes nearest at 2.39 eV, where ε is 2.8 + 17i across c and −2.5 + 15i along c."]}, "run_times": {"this_property": ["r²SCAN single point with independent-particle optics (12 atoms, 288 k-points, 113 empty bands): 75 min on 4 vCPUs (AMD EPYC)."]}}